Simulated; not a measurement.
{"formula": "Y6Sb3AsS2", "space_group": "C2/m", "property": "optical response and colour of a metal", "method": {"name": "r²SCAN+rVV10", "program": "dft", "known_error": "In our tests on 21 metals, its reflectance near 633 nm missed the measured one by 4 percentage points in the median, but by 19 to 28 in copper, TiN and AuAl₂, and in an earlier test by 38 in VN."}, "notes": ["The spectrum is that of independent particles, without local fields or spin–orbit coupling. The free electrons' damping isn't calculated, but taken as 0.1 eV. The transitions between bands are smeared by 0.1 eV, and their lifetimes, which would smooth peaks and dips, are left out.", "A reflectance is a flat surface's at normal incidence, and the colour is that of its mirror reflection in daylight. They and ε are means over polarisations. The film is free-standing and has that mean ε, and the sunlight is AM1.5G. The sphere is far smaller than the wavelength, and a value for a range is a mean over photon energy.", "The lowest plasmon is taken as the first energy at which ε₁ rises through zero with an ε₂ under 2, or under 5 if that zero is sharp. The strongest peak of energy loss can lie far higher."], "structure": {"cell": {"a": 7.219, "b": 12.503, "c": 7.247, "beta": 109.39}, "sites": [["Y", "4i", 0.2436, 0, 0.731], ["Y", "8j", 0.244, 0.3333, 0.7321], ["Sb", "2a", 0, 0, 0], ["Sb", "4g", 0, 0.3337, 0], ["As", "2d", 0, 0.5, 0.5], ["S", "4h", 0, 0.1664, 0.5]], "relaxed_in": "r²SCAN+rVV10", "starting_structure": "a calculated one from the Alexandria database"}, "values": {"unscreened_plasma_energy_of_free_electrons_eV": 3.91, "least_unscreened_plasma_energy_over_polarisations_eV": 3.81, "polarisation_of_plasmon_and_onset": "none, as they are those of the mean ε", "lowest_plasmon_eV": 1.07, "interband_onset_eV": null, "width_of_clear_window_above_plasmon_eV": 0.0, "reflectance_percent": {"450 nm": 35, "550 nm": 31, "633 nm": 32, "650 nm": 32}, "permittivity_at_633_nm": {"ε1": 7.2, "ε2": 7.5}, "interband_ε2": {"0.5 eV": 1.3, "0.75 eV": 1.0, "1 eV": 1.4, "1.25 eV": 4.4, "1.5 eV": 5.2, "2 eV": 7.4, "3 eV": 10, "5 eV": 7.9}, "colour_CIELAB": {"L*": 63, "a*": 3, "b*": -4, "C*": 6}, "sunlight_absorbed_by_an_opaque_piece_percent": 62, "daylight_through_a_10_nm_film_percent": 47, "width_of_hyperbolic_range_eV": 0.0, "absorption_of_a_small_sphere_in_water_um2_per_um3": {"400 to 700 nm": 12, "700 to 1350 nm": 12}, "mean_interband_ε2_from_800_to_2500_nm": 2.6}, "ground_state": {"method": "r²SCAN+rVV10", "program": "dft", "energy_above_hull_meV_per_atom": 38, "magnetic_order": "none"}, "notes_on_the_results": {"notes": ["The free electrons' plasma energy is 3.91 eV (4.0 along a, 4.0 along b and 3.8 perpendicular to the ab plane). With the transitions between bands, the lowest plasmon lies at 1.07 eV, where the mean ε₁ rises through zero and ε₂, with the free electrons' part, is 3.4. With such a loss a zero counts only if its width is under a fifth of its energy, and this one's width is 0.20 eV, which depends on the assumed damping.", "Up to 8 eV, the mean ε₂ of the transitions between bands has a local peak of 10 at 3.0 eV. It is already over 1 at 0.3 eV, the lowest energy that is looked at, so no onset is given. But it falls under 1 higher up. Counting only energies below 5 eV, it stays there longest from 0.55 eV, and that stretch ends at 0.75 eV. It is over 1 at the plasmon, so no clear window, in which it would stay under 1, opens there.", "At 633 nm, depending on the polarisation, the reflectance runs from 31 to 34%, a contrast of 4 points by the unrounded values.", "Between 0.5 and 5 eV, a small sphere of it in water absorbs with its most prominent peak at 0.97 eV, where its cross-section for each volume is 37 μm² per μm³ and ε is −3.4 + 2.1i for the polarisation that absorbs most. The sphere's plasmon needs ε₁ near −3.5 and a small ε₂.", "From 5.57 eV to 5.94 eV, ε₁ is negative for one polarisation and positive for another, and that is the widest of several such stretches. But to count as hyperbolic it has to be larger in size than ε₂ in both, and no such range is 0.05 eV wide. Within that stretch it comes nearest at 5.68 eV, where ε is −0.22 + 7.4i perpendicular to the ab plane and 0.47 + 8.2i along b."]}, "run_times": {"this_property": ["r²SCAN+rVV10 single point with independent-particle optics (12 atoms, 6×6×6 k-mesh, 186 bands, k·p interpolation between the k-points): 81 s on 16 vCPUs (AMD EPYC)."]}}